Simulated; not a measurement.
{"formula": "Hf5Ru4In", "space_group": "P4/mmm", "property": "optical response and colour of a metal", "method": {"name": "r²SCAN", "program": "dft", "known_error": "In our tests on 21 metals, its reflectance near 633 nm missed the measured one by 4 percentage points in the median, but by 19 to 28 in copper, TiN and AuAl₂, and in an earlier test by 38 in VN."}, "notes": ["The spectrum is that of independent particles, without local fields or spin–orbit coupling. The free electrons' damping isn't calculated, but taken as 0.1 eV. The transitions between bands are smeared by 0.1 eV, and their lifetimes, which would smooth peaks and dips, are left out.", "A reflectance is a flat surface's at normal incidence, and the colour is that of its mirror reflection in daylight. They and ε are means over polarisations. The film is free-standing and has that mean ε, and the sunlight is AM1.5G. The sphere is far smaller than the wavelength, and a value for a range is a mean over photon energy. The dip is the lowest clear local minimum from 390 to 750 nm, and its place is only rough.", "The lowest plasmon is taken as the first energy at which ε₁ rises through zero with an ε₂ under 2, or under 5 if that zero is sharp. The strongest peak of energy loss can lie far higher. Over 8 eV ε₁ often grazes zero, so the plasmon can be many eV wide, and another zero could have counted. Its energy hasn't been tested against measurement."], "structure": {"cell": {"a": 3.194, "c": 17.582}, "sites": [["Hf", "1a", 0, 0, 0], ["Hf", "2g", 0, 0, 0.1855], ["Hf", "2g", 0, 0, 0.3716], ["Ru", "2h", 0.5, 0.5, 0.0923], ["Ru", "2h", 0.5, 0.5, 0.2782], ["In", "1d", 0.5, 0.5, 0.5]], "relaxed_in": "r²SCAN", "starting_structure": "a calculated one from the Alexandria database"}, "values": {"unscreened_plasma_energy_of_free_electrons_eV": 2.95, "least_unscreened_plasma_energy_over_polarisations_eV": 2.63, "polarisation_of_plasmon_and_onset": "across c", "lowest_plasmon_eV": 12.93, "interband_onset_eV": null, "reflectance_percent": {"450 nm": 47, "550 nm": 53, "633 nm": 55, "650 nm": 56}, "permittivity_at_633_nm": {"ε1": 4.5, "ε2": 25}, "dip_in_reflectance": {"wavelength_nm": 430, "reflectance_percent": 46}, "interband_ε2": {"0.5 eV": 64, "0.75 eV": 39, "1 eV": 39, "1.25 eV": 28, "1.5 eV": 30, "2 eV": 24, "3 eV": 18, "5 eV": 14}, "colour_CIELAB": {"L*": 77, "a*": 0, "b*": 5, "C*": 5}, "sunlight_absorbed_by_an_opaque_piece_percent": 45, "daylight_through_a_10_nm_film_percent": 20, "width_of_hyperbolic_range_eV": 0.0, "absorption_of_a_small_sphere_in_water_um2_per_um3": {"400 to 700 nm": 11, "700 to 1350 nm": 3.9}, "mean_interband_ε2_from_800_to_2500_nm": 38}, "ground_state": {"method": "r²SCAN", "program": "dft", "energy_above_hull_meV_per_atom": 45, "magnetic_order": "none"}, "notes_on_the_results": {"notes": ["The free electrons' plasma energy is 2.95 eV (3.1 across c and 2.6 along c). The plasmon is given for light polarised across c, where the crystal conducts best. That polarisation's ε₁ first rises through zero at 0.34 eV, but with an ε₂ of 58 that is too damped to count as a plasmon. The lowest zero that is sharp, or has little loss, is the plasmon at 12.93 eV.", "Up to 8 eV, the mean ε₂ of the transitions between bands has a local peak of 65 at 0.5 eV. For light polarised across c, the ε₂ of the transitions between bands is already over 1 at 0.3 eV, the lowest energy that is looked at, so no onset is given. A clear window, in which it stays under 1 just above the plasmon, is looked for only where the plasmon lies under 5 eV.", "At 633 nm, depending on the polarisation, it reflects 56% across c and 52% along c, a contrast of 4 points.", "The absorption of a small sphere of it in water has no strong, clear peak between 0.5 and 5 eV, but rises to 39 μm² per μm³ by 5 eV. The sphere's plasmon needs ε₁ near −3.5 and a small ε₂.", "From 1.43 eV to 1.90 eV, ε₁ is negative for one polarisation and positive for another, and that is the widest of several such stretches. But to count as hyperbolic it has to be larger in size than ε₂ in both, and no such range is 0.05 eV wide. Within that stretch it comes nearest at 1.60 eV, where ε is 16 + 29i across c and −7.9 + 29i along c."]}, "run_times": {"this_property": ["r²SCAN single point with independent-particle optics (10 atoms, 392 k-points, 203 bands, k·p interpolation between the k-points): 3.1 min on 4 vCPUs (AMD EPYC)."]}}